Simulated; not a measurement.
{"material": "amorphous SiO₂/largely crystalline HfO₂ with an oxide layer of 50% Ca and 50% Mg, at 10.9×10¹⁴ cations/cm²", "family": "thinner and thicker dipole layers between amorphous silica and largely crystalline hafnia", "design": {"dopant": "Ca", "codopant": "Mg", "share": 50, "cations": 12}, "added_cations_1e14_per_cm2": {"Ca": 5.44, "Mg": 5.44}, "method": "Learned potentials made this structure. NEP89 quenched the two films, and PET-MAD relaxed them, and then, with every mass set to 25 u, melted the middle of the stack at 5000 K, held it at 3200 K for 4.5 ps, cooled it to 1400 K in 9 ps and then to 100 K, and relaxed it. r²SCAN at 500 eV (PAW, Γ point, dipole correction) then relaxed it for up to 12 steps, towards 0.12 eV/Å. Atoms tagged 0 stayed where the potentials put them, and those tagged 2 moved as one body. The undoped stacks' and crystalline oxides' values were calculated beforehand in the DFT code, with the same PAW files. A threshold shift is the vacuum step of a blank, which is the same stack with a layer of HfO₂, less this stack's. The blank's layer has as many cations as this one. What HSE06 adds to the blank is taken from a blank with eight. No cell was tested for whether bonds still join the silica to the hafnia.", "check_against_measurements": "At this dose the method failed its check. With La, Al and Y, mean shifts from the blank were 0.37 V off, where predicting no shift gives 0.29, though the three came out in the measured order. From the stack with no layer, which wasn't the check's zero, they were 0.20 V off. The measured values were interpolated or scaled from other doses, and the other elements and quantities are unchecked at this one. No measured shift was compared for Ca. Measured with Mg alone, in other stacks: −0.2 V (Ritzenthaler et al., ICICDT 2015) and −0.5 V (Sato et al., VLSI Symposium 2008), both at unknown doses.", "limits": "There is no silicon channel, gate metal or fixed charge, and the layer was put at the interface by hand. The potentials have no explicit long-range electrostatics. PET-MAD's energies favour large dipoles more than r²SCAN's do, so it probably exaggerates differences between layers. The slab's free faces can set its gap. The melt's height is fixed by an assumed volume for each oxide, which the added thickness mostly repeats.", "note": "This is one small glass. Its step scatters from glass to glass by 0.6 to 1.2 V, depending on the layer, so only the mean of many is a prediction. A state's shares are as the DFT code divides it among the atoms, and another division would give other shares.", "zero_of_the_shifts": "The blank only adds HfO₂ to HfO₂, which should shift nothing, yet its vacuum step lies 0.41 ± 0.05 V from that of the stack with no layer, for an unknown cause. So the zero of these shifts is unsure by about that much, and those from the blank were mostly more negative than the measured ones.", "threshold_shift_of_all_cells_V": {"mean": -1.0, "standard_error": 0.08, "cells": 127, "mean_from_the_stack_with_no_layer": -0.579}, "r2SCAN": {"vacuum_step_hafnia_less_silica_eV": -0.673, "slab_gap_eV": 4.057, "highest_filled_state_shares": {"Si": 0.0, "O": 0.93, "Hf": 0.03, "Ca": 0.01, "Mg": 0.03}, "lowest_empty_state_shares": {"Si": 0.0, "O": 0.43, "Hf": 0.57, "Ca": 0.0, "Mg": 0.0}, "threshold_shift_V": -1.053, "largest_force_left_eV_per_angstrom": 0.069, "dopants": {"Ca": {"effective_coordination_number": 4.89, "oxygen_bond_angstrom": 2.359, "share_of_its_oxygens_on_Si": 0.71, "share_of_its_oxygens_on_Hf": 0.33}, "Mg": {"effective_coordination_number": 4.38, "oxygen_bond_angstrom": 2.017, "share_of_its_oxygens_on_Si": 0.45, "share_of_its_oxygens_on_Hf": 0.6}}, "Si_O_Si_bridges": 40, "oxygens_on_one_Si": 16, "O_O_bonds": 0}, "structure_from_the_learned_potentials": {"cell_angstrom": [10.5, 10.5, 29.0], "elements": "Si Si O O O O Si Si O Si Si Si O O Si O O O O O Si Si Si O Si Si O O Si Si O Si O O O O O Si Si O O O O O O O O O O O Si O Si O O O Si O O O Si O O O O O O O O Si Si O O O O O O O O Hf Hf O Hf Hf O O Hf O O Hf Hf O O O Hf O O O O O O O Hf O O Hf Hf Hf Hf O O Hf Hf O O O Hf Hf O O O O O O Hf O O Hf Hf O O O O Hf O O Hf O O O Hf O Hf O O O O Ca O Mg Ca Ca O Ca O Ca O O O Mg Mg Mg O Mg O Ca O Mg", "tags": "010100010111011111010101011000001110111100011011101101011010000110011010122222112222222112211212121211111112222112212221112122121212211111221111111111111111111111111111", "positions_angstrom": [[0.085, 1.847, 6.196], [1.421, 8.613, 9.334], [5.733, 1.923, 8.859], [1.812, 1.777, 11.015], [9.48, 2.924, 5.565], [9.494, 8.159, 6.136], [8.336, 3.964, 6.192], [9.736, 8.365, 11.533], [6.788, 7.422, 5.907], [2.546, 3.226, 10.947], [6.907, 1.905, 9.956], [2.239, 0.237, 11.476], [6.843, 3.628, 5.618], [10.259, 5.111, 11.838], [4.42, 6.86, 11.134], [2.913, 3.688, 12.477], [5.422, 7.581, 12.211], [9.141, 9.873, 11.545], [8.656, 5.58, 6.088], [8.236, 5.992, 20.223], [0.212, 9.227, 6.488], [0.139, 4.789, 10.345], [4.4, 2.756, 8.464], [7.04, 5.171, 12.459], [8.275, 7.118, 6.568], [8.534, 6.544, 9.539], [0.45, 8.114, 10.515], [4.267, 8.167, 5.125], [3.259, 9.254, 5.875], [3.869, 7.798, 8.244], [1.657, 8.867, 5.764], [5.261, 3.991, 5.879], [7.835, 10.3, 15.642], [7.416, 5.436, 9.802], [10.028, 7.868, 13.05], [4.216, 2.88, 5.254], [2.258, 9.812, 10.076], [6.515, 9.841, 14.788], [4.127, 4.337, 16.526], [3.787, 3.094, 9.902], [1.594, 2.156, 5.647], [10.28, 0.24, 6.0], [2.362, 7.375, 8.672], [4.651, 7.846, 9.705], [1.654, 2.592, 14.547], [8.092, 7.309, 8.189], [8.308, 1.594, 9.227], [3.773, 0.308, 12.035], [6.778, 3.236, 10.864], [3.715, 9.208, 7.446], [6.496, 4.86, 11.004], [8.505, 7.503, 10.857], [5.203, 6.975, 5.804], [4.99, 5.379, 10.726], [8.313, 3.641, 7.773], [5.395, 0.448, 15.089], [8.009, 0.263, 12.263], [0.012, 2.103, 7.798], [10.013, 5.879, 9.297], [4.516, 6.73, 7.244], [3.172, 1.799, 5.924], [5.078, 5.465, 5.179], [3.427, 1.845, 7.535], [1.684, 4.388, 10.19], [9.8, 3.423, 10.026], [3.462, 0.288, 5.368], [4.916, 3.97, 7.491], [6.079, 8.284, 15.045], [6.897, 0.693, 11.074], [9.313, 2.744, 8.666], [2.462, 3.899, 14.064], [0.502, 9.185, 8.106], [8.622, 1.465, 13.076], [4.354, 4.322, 22.062], [1.878, 2.566, 23.82], [4.687, 6.072, 23.874], [9.936, 2.564, 23.874], [1.878, 6.069, 23.82], [5.161, 3.198, 17.11], [8.645, 4.442, 16.044], [3.244, 9.568, 22.347], [7.126, 9.57, 23.818], [5.832, 7.818, 23.448], [0.58, 4.314, 23.449], [4.354, 0.82, 22.063], [1.826, 7.819, 21.861], [0.579, 7.815, 23.448], [0.907, 6.139, 19.926], [4.43, 5.913, 16.416], [0.582, 0.815, 23.45], [8.495, 9.567, 22.347], [9.748, 7.85, 18.974], [7.604, 8.398, 17.624], [9.606, 0.816, 22.062], [9.524, 2.09, 18.538], [7.077, 7.815, 21.861], [2.957, 9.253, 20.226], [1.878, 9.567, 23.82], [5.848, 9.149, 19.888], [7.128, 6.07, 23.821], [8.287, 2.615, 20.243], [10.361, 0.311, 18.257], [6.066, 7.188, 16.885], [3.02, 2.683, 20.102], [6.022, 6.592, 18.927], [9.785, 5.55, 18.887], [2.172, 4.458, 19.705], [3.243, 6.071, 22.347], [5.829, 0.818, 23.449], [4.686, 9.568, 23.874], [7.124, 2.567, 23.819], [6.656, 0.618, 19.695], [9.367, 9.511, 16.953], [9.937, 6.065, 23.872], [1.826, 4.318, 21.864], [4.557, 8.422, 17.531], [8.493, 2.565, 22.348], [8.494, 6.066, 22.346], [4.684, 2.571, 23.875], [8.268, 9.772, 20.231], [2.726, 1.036, 17.09], [10.196, 5.563, 17.018], [9.604, 4.314, 22.063], [0.306, 3.734, 19.218], [3.244, 2.57, 22.347], [7.076, 0.817, 21.862], [10.298, 8.192, 15.925], [5.829, 4.319, 23.45], [6.946, 4.104, 19.79], [7.074, 4.319, 21.864], [7.758, 1.181, 18.073], [1.827, 0.82, 21.862], [9.605, 7.817, 22.06], [7.592, 7.967, 19.632], [10.42, 0.24, 15.504], [3.437, 6.081, 20.166], [1.101, 8.14, 19.833], [2.11, 8.004, 18.19], [4.355, 7.82, 22.06], [9.936, 9.565, 23.874], [3.937, 2.05, 18.376], [9.924, 2.692, 16.688], [4.274, 7.925, 19.421], [5.223, 0.613, 18.231], [2.544, 8.879, 15.13], [7.248, 5.891, 15.938], [8.195, 4.226, 18.229], [3.225, 0.642, 14.235], [2.996, 6.921, 11.813], [8.951, 1.43, 15.037], [7.616, 6.84, 13.757], [3.761, 7.336, 13.918], [9.295, 5.119, 14.317], [1.467, 6.787, 16.358], [7.633, 2.843, 15.407], [8.68, 3.67, 12.678], [5.694, 2.605, 19.759], [7.019, 9.8, 13.177], [1.382, 10.225, 12.728], [1.061, 1.688, 16.216], [3.011, 9.506, 16.987], [0.641, 9.276, 14.342], [1.89, 5.429, 14.321], [6.411, 1.654, 16.498], [3.817, 3.838, 15.005], [5.328, 9.572, 11.207], [2.944, 4.118, 17.724], [0.261, 6.029, 13.399]]}, "structure_after_r2SCAN": {"cell_angstrom": [10.5, 10.5, 29.0], "elements": "Si Si O O O O Si Si O Si Si Si O O Si O O O O O Si Si Si O Si Si O O Si Si O Si O O O O O Si Si O O O O O O O O O O O Si O Si O O O Si O O O Si O O O O O O O O Si Si O O O O O O O O Hf Hf O Hf Hf O O Hf O O Hf Hf O O O Hf O O O O O O O Hf O O Hf Hf Hf Hf O O Hf Hf O O O Hf Hf O O O O O O Hf O O Hf Hf O O O O Hf O O Hf O O O Hf O Hf O O O O Ca O Mg Ca Ca O Ca O Ca O O O Mg Mg Mg O Mg O Ca O Mg", "tags": "010100010111011111010101011000001110111100011011101101011010000110011010122222112222222112211212121211111112222112212221112122121212211111221111111111111111111111111111", "positions_angstrom": [[0.085, 1.847, 6.196], [1.434, 8.612, 9.312], [5.733, 1.923, 8.859], [1.775, 1.816, 10.856], [9.48, 2.924, 5.565], [9.494, 8.159, 6.136], [8.336, 3.964, 6.192], [9.736, 8.399, 11.444], [6.788, 7.422, 5.907], [2.501, 3.264, 10.816], [6.914, 1.916, 9.926], [2.226, 0.304, 11.363], [6.843, 3.628, 5.618], [10.344, 5.149, 11.75], [4.433, 6.88, 11.092], [2.824, 3.788, 12.315], [5.448, 7.608, 12.148], [9.152, 9.902, 11.336], [8.656, 5.58, 6.088], [8.247, 6.238, 19.95], [0.212, 9.227, 6.488], [0.153, 4.808, 10.252], [4.4, 2.756, 8.464], [7.017, 5.184, 12.4], [8.275, 7.118, 6.568], [8.526, 6.522, 9.516], [0.467, 8.086, 10.475], [4.267, 8.167, 5.125], [3.259, 9.254, 5.875], [3.869, 7.798, 8.244], [1.657, 8.867, 5.764], [5.261, 3.991, 5.879], [7.859, 10.404, 15.488], [7.401, 5.42, 9.758], [10.014, 7.972, 12.972], [4.216, 2.88, 5.254], [2.278, 9.821, 10.012], [6.555, 9.938, 14.63], [4.113, 4.514, 16.249], [3.815, 3.124, 9.889], [1.594, 2.156, 5.647], [10.28, 0.24, 6.0], [2.362, 7.375, 8.672], [4.675, 7.863, 9.674], [1.578, 2.716, 14.367], [8.092, 7.309, 8.189], [8.315, 1.585, 9.205], [3.756, 0.414, 11.916], [6.776, 3.239, 10.833], [3.715, 9.208, 7.446], [6.471, 4.859, 10.957], [8.513, 7.473, 10.839], [5.203, 6.975, 5.804], [4.974, 5.394, 10.677], [8.313, 3.641, 7.773], [5.432, 0.56, 14.852], [8.055, 0.279, 12.12], [0.012, 2.103, 7.798], [9.995, 5.877, 9.215], [4.516, 6.73, 7.244], [3.172, 1.799, 5.924], [5.078, 5.465, 5.179], [3.427, 1.845, 7.535], [1.672, 4.387, 9.971], [9.779, 3.44, 10.021], [3.462, 0.288, 5.368], [4.916, 3.97, 7.491], [6.068, 8.402, 14.882], [6.878, 0.691, 11.007], [9.313, 2.744, 8.666], [2.404, 4.009, 13.894], [0.502, 9.185, 8.106], [8.683, 1.486, 12.905], [4.342, 4.576, 21.776], [1.866, 2.821, 23.534], [4.675, 6.326, 23.588], [9.925, 2.819, 23.588], [1.866, 6.324, 23.534], [5.182, 3.423, 16.851], [8.619, 4.562, 15.836], [3.232, 9.823, 22.061], [7.115, 9.825, 23.532], [5.82, 8.072, 23.162], [0.568, 4.568, 23.163], [4.342, 1.074, 21.777], [1.815, 8.074, 21.575], [0.568, 8.07, 23.162], [0.894, 6.383, 19.626], [4.389, 6.093, 16.07], [0.571, 1.069, 23.163], [8.483, 9.822, 22.06], [9.755, 8.124, 18.657], [7.585, 8.524, 17.376], [9.595, 1.071, 21.776], [9.548, 2.255, 18.345], [7.065, 8.07, 21.575], [2.96, 9.501, 19.942], [1.866, 9.821, 23.534], [5.854, 9.379, 19.612], [7.116, 6.325, 23.535], [8.266, 2.854, 19.977], [10.409, 0.489, 18.096], [6.063, 7.314, 16.671], [3.021, 2.924, 19.825], [6.0, 6.752, 18.721], [9.776, 5.752, 18.616], [2.15, 4.686, 19.436], [3.231, 6.326, 22.061], [5.818, 1.072, 23.163], [4.674, 9.822, 23.587], [7.113, 2.821, 23.532], [6.659, 0.857, 19.429], [9.412, 9.611, 16.807], [9.926, 6.32, 23.585], [1.815, 4.573, 21.578], [4.569, 8.579, 17.298], [8.482, 2.819, 22.062], [8.482, 6.32, 22.06], [4.672, 2.826, 23.589], [8.27, 10.006, 19.945], [2.778, 1.22, 16.817], [10.199, 5.709, 16.763], [9.592, 4.568, 21.777], [0.292, 3.952, 18.976], [3.232, 2.825, 22.06], [7.065, 1.072, 21.576], [10.305, 8.302, 15.754], [5.817, 4.574, 23.164], [6.908, 4.361, 19.518], [7.062, 4.574, 21.578], [7.784, 1.385, 17.827], [1.815, 1.075, 21.576], [9.593, 8.071, 21.773], [7.581, 8.193, 19.379], [10.455, 0.346, 15.371], [3.412, 6.314, 19.897], [1.094, 8.391, 19.554], [2.114, 8.218, 17.938], [4.344, 8.074, 21.774], [9.925, 9.82, 23.587], [3.951, 2.272, 18.114], [9.914, 2.832, 16.494], [4.277, 8.142, 19.19], [5.24, 0.842, 17.955], [2.559, 8.999, 14.947], [7.197, 5.985, 15.731], [8.177, 4.446, 17.984], [3.228, 0.783, 14.101], [3.005, 6.978, 11.748], [8.982, 1.509, 14.871], [7.568, 6.95, 13.552], [3.781, 7.39, 13.865], [9.269, 5.242, 14.131], [1.491, 6.922, 16.173], [7.669, 2.947, 15.136], [8.694, 3.717, 12.584], [5.684, 2.842, 19.484], [7.109, 9.794, 13.046], [1.356, 10.318, 12.604], [1.05, 1.824, 16.046], [3.034, 9.674, 16.763], [0.656, 9.384, 14.205], [1.87, 5.537, 14.195], [6.419, 1.807, 16.251], [3.795, 3.918, 14.77], [5.289, 9.612, 11.15], [2.942, 4.338, 17.454], [0.25, 6.143, 13.281]]}, "run_times": ["melt and quench of 2 cells with the learned potential PET-MAD, 64 runs (168 atoms): 3,122 to 6,261 s each on 4 vCPUs (AMD EPYC, Intel Xeon).", "r²SCAN relaxation, 127 runs (168 atoms): 114 to 1,164 s each on 16 vCPUs (AMD EPYC, Intel Xeon).", "HSE06 single point, 4 runs (168 atoms): 612 to 856 s each on 16 vCPUs (AMD EPYC, Intel Xeon)."]}